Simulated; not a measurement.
{"material": "amorphous Hf₀.₅Mg₀.₅O₀.₉₁N₀.₃₉ on 4H-SiC", "family": "amorphous insulators on GaN and silicon carbide", "design": {"channel": "4H-SiC", "host": "Hf", "guest": "Mg", "share": 0.5, "nitrogen": 0.3}, "what": "one cell of amorphous Hf₀.₅Mg₀.₅O₀.₉₁N₀.₃₉", "formula": "Hf25Mg25N20O45", "method": "Quenched from the melt with the learned potential PET-MAD, which also gave the vibrations, and relaxed with its cell in r²SCAN (our DFT code). The gap with vibrations is from one snapshot, so its difference from the gap at rest is noisy. A gap is at Γ. It passes over one filled level for every 20 anions, and up to as many empty ones that are spread over fewer than ten atoms. The optical permittivity is from r²SCAN in VASP.", "check_against_measurements": {"summary": "Barriers for holes were compared with 18 photoemission values from three groups, mostly of simple oxides on GaN. A change of insulator within one group's values was 0.63 eV off, against 1.03 eV for predicting no change, but among the metal oxides alone it was hardly better than predicting no change. Barriers for electrons failed the same check (1.6 eV off, no better than no change), and oxynitrides, the interface's own dipole and the other properties are unchecked.", "properties": {"barrier for holes": {"bar": "missed, with an error in a change of 0.63 eV, where 0.5 was allowed and predicting no change gives 1.03", "least_change_taken_as_resolved": "0.65 eV"}}, "failed": {"barrier for electrons": "an error in a change of 1.63 eV, against a bar of 0.50 and 1.60 for predicting no change"}}, "known_limit": "Against 12 measured cases on GaN and SiC, ten of this method's conduction edges were within about 0.8 eV, as often high as low. MgO's was about 3 eV too low, and that of an oxide of Al and Ti 1.5 eV too high. So a change in the barrier for electrons between insulators was no better than predicting none.", "caveats": ["By our own rule, a cell is partly crystallised if its cations' strongest Bragg peak is over half a perfect crystal's. Glassy ones have 0.15 to 0.4 of it, and some lie between.", "The hybrid's gaps of these glasses can miss those of real films by about 2 eV either way. Silica's is 9.9 eV against a measured 8.9 (Afanas'ev and Stesmans, 2000), and MgO's barriers on GaN are 2.3 eV for holes and 0.1 for electrons, against a measured 1.2 and 2.8 (Supardan and colleagues, 2019)."], "quench_ps": 14.7, "partly_crystallised": false, "density_g_cm3": 6.783, "optical_permittivity_zz": 4.189, "gap_ev": {"r2scan": 3.088, "hse06": 3.851, "dielectric_dependent_pbe0": 4.486, "dielectric_dependent_pbe0_with_vibrations": 4.392}, "cations": {"Hf": {"anions_around": 5.8, "median_bond_angstrom": 2.12}, "Mg": {"anions_around": 4.56, "median_bond_angstrom": 2.051}}, "largest_force_left_ev_angstrom": 0.038, "structure_from_learned_potential": {"lattice_angstrom": [[11.394, 0.0, 0.0], [0.0, 11.394, 0.0], [0.0, 0.0, 11.394]], "sites_fractional": [["Hf", 0.9775, 0.1792, 0.8021], ["O", 0.0517, 0.2152, 0.6207], ["O", 0.9964, 0.7743, 0.2946], ["O", 0.5485, 0.5126, 0.3619], ["N", 0.1036, 0.445, 0.715], ["O", 0.0854, 0.7155, 0.7232], ["Hf", 0.9503, 0.7104, 0.1264], ["Hf", 0.3313, 0.2393, 0.424], ["N", 0.6281, 0.2468, 0.7479], ["Mg", 0.636, 0.8932, 0.5247], ["N", 0.8216, 0.0718, 0.7415], ["O", 0.684, 0.1431, 0.2725], ["Mg", 0.3949, 0.8993, 0.1898], ["Mg", 0.3606, 0.8409, 0.897], ["Mg", 0.9306, 0.4414, 0.0955], ["O", 0.9713, 0.345, 0.3938], ["O", 0.93, 0.5815, 0.9821], ["Mg", 0.9768, 0.1719, 0.0914], ["Mg", 0.0508, 0.9453, 0.2721], ["O", 0.0781, 0.96, 0.4488], ["Hf", 0.7062, 0.4179, 0.7258], ["Hf", 0.2894, 0.646, 0.0558], ["N", 0.9158, 0.0663, 0.2323], ["O", 0.5074, 0.7762, 0.5054], ["Hf", 0.7397, 0.1659, 0.62], ["Hf", 0.1755, 0.3427, 0.0086], ["O", 0.8558, 0.2928, 0.1413], ["N", 0.2976, 0.1522, 0.5829], ["O", 0.8605, 0.1515, 0.4827], ["N", 0.3273, 0.3477, 0.2656], ["O", 0.2083, 0.5046, 0.9522], ["N", 0.3866, 0.3315, 0.7334], ["Mg", 0.8535, 0.6313, 0.6007], ["O", 0.3706, 0.0465, 0.0857], ["Hf", 0.0925, 0.8389, 0.8681], ["Mg", 0.6262, 0.3782, 0.4594], ["O", 0.2252, 0.3773, 0.5002], ["N", 0.5772, 0.9379, 0.1885], ["O", 0.9132, 0.7956, 0.5669], ["Hf", 0.9496, 0.3603, 0.5877], ["Hf", 0.1446, 0.3644, 0.3165], ["O", 0.3459, 0.2778, 0.9767], ["Mg", 0.038, 0.1253, 0.4702], ["N", 0.3276, 0.6075, 0.6778], ["N", 0.4432, 0.0965, 0.8222], ["N", 0.7681, 0.6285, 0.4316], ["Mg", 0.8568, 0.7795, 0.4003], ["Hf", 0.6006, 0.6235, 0.4822], ["O", 0.6574, 0.6775, 0.961], ["O", 0.9742, 0.5292, 0.5421], ["Hf", 0.294, 0.1073, 0.9386], ["Hf", 0.218, 0.3052, 0.6721], ["Mg", 0.4549, 0.4933, 0.7092], ["Mg", 0.8089, 0.6663, 0.8881], ["O", 0.6093, 0.4615, 0.1436], ["Hf", 0.4343, 0.4865, 0.2238], ["N", 0.2282, 0.7295, 0.9075], ["O", 0.4499, 0.8397, 0.751], ["Mg", 0.2751, 0.1455, 0.2026], ["Hf", 0.0894, 0.8384, 0.5778], ["Hf", 0.1942, 0.5896, 0.7914], ["O", 0.116, 0.5415, 0.3583], ["Hf", 0.8469, 0.2243, 0.3152], ["O", 0.1712, 0.1859, 0.8137], ["O", 0.7654, 0.3478, 0.5625], ["O", 0.0151, 0.322, 0.9405], ["O", 0.2642, 0.9091, 0.5909], ["N", 0.7967, 0.8276, 0.1236], ["O", 0.5094, 0.2524, 0.476], ["N", 0.5925, 0.0529, 0.5905], ["N", 0.3414, 0.6385, 0.2421], ["O", 0.4126, 0.5202, 0.0483], ["N", 0.0472, 0.953, 0.715], ["O", 0.0268, 0.8569, 0.0328], ["O", 0.2049, 0.7152, 0.4939], ["Mg", 0.5447, 0.067, 0.0621], ["Mg", 0.678, 0.3012, 0.1537], ["N", 0.649, 0.9656, 0.9336], ["Mg", 0.7172, 0.5234, 0.2685], ["Mg", 0.1571, 0.5429, 0.5352], ["Mg", 0.2136, 0.037, 0.7008], ["O", 0.6955, 0.8476, 0.6807], ["O", 0.1613, 0.1645, 0.0647], ["Mg", 0.5525, 0.1049, 0.3778], ["Mg", 0.8735, 0.9353, 0.9971], ["O", 0.613, 0.2191, 0.0107], ["O", 0.0885, 0.3886, 0.1524], ["O", 0.2344, 0.8838, 0.2784], ["O", 0.3869, 0.0834, 0.3404], ["O", 0.8905, 0.8188, 0.8572], ["O", 0.5729, 0.4525, 0.8528], ["O", 0.1286, 0.6664, 0.1382], ["O", 0.7456, 0.9065, 0.3998], ["Hf", 0.1904, 0.7013, 0.3051], ["Hf", 0.5771, 0.9602, 0.7674], ["O", 0.8223, 0.5573, 0.7562], ["N", 0.8732, 0.3154, 0.7533], ["Mg", 0.2538, 0.9953, 0.4221], ["N", 0.5987, 0.5056, 0.6086], ["Hf", 0.865, 0.9034, 0.7095], ["O", 0.2322, 0.9583, 0.866], ["Hf", 0.3652, 0.7654, 0.6081], ["Hf", 0.4989, 0.2895, 0.8798], ["Mg", 0.7337, 0.1408, 0.8979], ["Hf", 0.4635, 0.1807, 0.6513], ["N", 0.1673, 0.1823, 0.3504], ["O", 0.88, 0.5622, 0.2117], ["O", 0.7278, 0.3588, 0.3227], ["O", 0.4266, 0.7872, 0.0465], ["Hf", 0.7517, 0.9705, 0.242], ["Mg", 0.959, 0.4601, 0.8382], ["O", 0.9044, 0.1022, 0.9512], ["Mg", 0.5726, 0.5409, 0.9976], ["Hf", 0.6249, 0.828, 0.0491], ["Mg", 0.9371, 0.5306, 0.3733]]}, "structure_after_r2scan": {"lattice_angstrom": [[11.302, -0.212, 0.158], [-0.212, 11.417, -0.031], [0.158, -0.031, 11.521]], "sites_fractional": [["Hf", 0.9725, 0.1798, 0.8018], ["O", 0.0487, 0.213, 0.6249], ["O", 0.9959, 0.7789, 0.293], ["O", 0.558, 0.5329, 0.3653], ["N", 0.0985, 0.4392, 0.7226], ["O", 0.0875, 0.7139, 0.7188], ["Hf", 0.9487, 0.7092, 0.1279], ["Hf", 0.3286, 0.2502, 0.4184], ["N", 0.6265, 0.2462, 0.746], ["Mg", 0.634, 0.9009, 0.5223], ["N", 0.8169, 0.0714, 0.7411], ["O", 0.6812, 0.1305, 0.2806], ["Mg", 0.3958, 0.8709, 0.1861], ["Mg", 0.3573, 0.8432, 0.8916], ["Mg", 0.9407, 0.4382, 0.0972], ["O", 0.9722, 0.3466, 0.3912], ["O", 0.9308, 0.5788, 0.984], ["Mg", 0.9729, 0.1692, 0.0899], ["Mg", 0.0454, 0.9511, 0.2822], ["O", 0.0786, 0.9654, 0.4548], ["Hf", 0.706, 0.4181, 0.725], ["Hf", 0.2863, 0.6439, 0.0492], ["N", 0.9112, 0.0624, 0.2313], ["O", 0.5092, 0.7751, 0.5054], ["Hf", 0.7443, 0.1703, 0.6216], ["Hf", 0.1748, 0.3341, 0.9892], ["O", 0.8561, 0.2905, 0.1448], ["N", 0.2925, 0.1566, 0.5805], ["O", 0.8618, 0.1522, 0.4812], ["N", 0.3325, 0.3812, 0.2894], ["O", 0.216, 0.4996, 0.9437], ["N", 0.3853, 0.3307, 0.7348], ["Mg", 0.8698, 0.6281, 0.6055], ["O", 0.3661, 0.032, 0.0817], ["Hf", 0.0896, 0.8337, 0.8649], ["Mg", 0.6303, 0.3861, 0.4638], ["O", 0.2124, 0.3773, 0.5049], ["N", 0.5744, 0.9251, 0.1816], ["O", 0.9139, 0.7971, 0.5719], ["Hf", 0.9583, 0.3623, 0.5884], ["Hf", 0.1471, 0.3702, 0.3067], ["O", 0.3459, 0.2725, 0.9763], ["Mg", 0.0404, 0.1317, 0.4703], ["N", 0.3235, 0.6031, 0.6656], ["N", 0.4362, 0.0956, 0.8167], ["N", 0.7836, 0.6196, 0.4396], ["Mg", 0.8625, 0.7771, 0.4077], ["Hf", 0.6156, 0.6309, 0.4926], ["O", 0.6568, 0.6727, 0.9569], ["O", 0.9889, 0.53, 0.5428], ["Hf", 0.2893, 0.1009, 0.9451], ["Hf", 0.2168, 0.3071, 0.6724], ["Mg", 0.4535, 0.4942, 0.7096], ["Mg", 0.8125, 0.6609, 0.8918], ["O", 0.612, 0.4673, 0.1479], ["Hf", 0.4393, 0.5128, 0.232], ["N", 0.2237, 0.7256, 0.9039], ["O", 0.4463, 0.8407, 0.7448], ["Mg", 0.2606, 0.0998, 0.2086], ["Hf", 0.0909, 0.8436, 0.581], ["Hf", 0.1913, 0.5871, 0.7862], ["O", 0.1223, 0.5473, 0.3523], ["Hf", 0.8422, 0.2199, 0.3145], ["O", 0.1676, 0.1914, 0.8224], ["O", 0.771, 0.3524, 0.5619], ["O", 0.0047, 0.3179, 0.9427], ["O", 0.2682, 0.913, 0.5936], ["N", 0.795, 0.8211, 0.1195], ["O", 0.5063, 0.2629, 0.4801], ["N", 0.5911, 0.0603, 0.5832], ["N", 0.3478, 0.6707, 0.236], ["O", 0.4108, 0.5228, 0.0589], ["N", 0.0466, 0.953, 0.7179], ["O", 0.0286, 0.8512, 0.0293], ["O", 0.2072, 0.7242, 0.4875], ["Mg", 0.5406, 0.0601, 0.0688], ["Mg", 0.6757, 0.3053, 0.1542], ["N", 0.639, 0.9652, 0.9271], ["Mg", 0.7216, 0.5222, 0.2726], ["Mg", 0.1696, 0.5478, 0.5261], ["Mg", 0.2173, 0.0398, 0.7062], ["O", 0.6904, 0.8528, 0.6732], ["O", 0.157, 0.1566, 0.0652], ["Mg", 0.5516, 0.1153, 0.395], ["Mg", 0.8808, 0.9318, 0.0016], ["O", 0.6104, 0.2154, 0.0131], ["O", 0.1032, 0.3861, 0.1415], ["O", 0.2297, 0.9047, 0.2739], ["O", 0.3891, 0.0948, 0.3425], ["O", 0.8862, 0.8181, 0.8573], ["O", 0.5741, 0.4483, 0.855], ["O", 0.1295, 0.6684, 0.1382], ["O", 0.7426, 0.8886, 0.3952], ["Hf", 0.1883, 0.7124, 0.3012], ["Hf", 0.5721, 0.9671, 0.7629], ["O", 0.8282, 0.5548, 0.7587], ["N", 0.8689, 0.3122, 0.7498], ["Mg", 0.2586, 0.0033, 0.4338], ["N", 0.602, 0.5063, 0.6107], ["Hf", 0.8602, 0.904, 0.7136], ["O", 0.2286, 0.9558, 0.8642], ["Hf", 0.3636, 0.7664, 0.6037], ["Hf", 0.5004, 0.2823, 0.8784], ["Mg", 0.7312, 0.1321, 0.9031], ["Hf", 0.4593, 0.1862, 0.6464], ["N", 0.1687, 0.188, 0.3433], ["O", 0.8873, 0.5573, 0.2147], ["O", 0.7215, 0.3539, 0.3222], ["O", 0.4274, 0.7817, 0.0296], ["Hf", 0.7456, 0.9584, 0.2417], ["Mg", 0.9533, 0.4531, 0.8413], ["O", 0.8998, 0.0971, 0.952], ["Mg", 0.5722, 0.5345, 0.9997], ["Hf", 0.6219, 0.824, 0.0379], ["Mg", 0.9407, 0.5278, 0.3772]]}, "run_times": ["r²SCAN and HSE06 on the channel's crystal in our DFT code (8 atoms): 8 s on 16 vCPUs (Intel Xeon).", "melt, quench and vibrations of the glass with PET-MAD, 6 runs (115 atoms): 2,309 to 3,335 s each on 4 vCPUs (AMD EPYC).", "r²SCAN relaxation of the glass in our DFT code, 6 runs (115 atoms): 183 to 632 s each on 16 vCPUs (AMD EPYC, Intel Xeon).", "levels of the glass in our DFT code, once with HSE06 and twice with dielectric-dependent PBE0, 6 runs (115 atoms): 439 to 1,338 s each on 16 vCPUs (AMD EPYC, Intel Xeon).", "melt and quench of the insulator on the channel with PET-MAD, 10 runs (289 atoms): 1,549 to 2,110 s each on 16 vCPUs (AMD EPYC).", "r²SCAN relaxation of the stack in our DFT code, 10 runs (385 atoms): 324 to 652 s each on 16 vCPUs (Intel Xeon)."]}